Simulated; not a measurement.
{"formula": "Fe4Pt5Ag", "space_group": "P4/mmm", "property": "magnetic moments under pressure", "method": {"name": "r²SCAN, from cells of slightly less and more volume with the shape and atoms relaxed, at 0 K", "program": "dft", "known_error": "In our tests of r²SCAN on three strongly magnetic metals, the net moment's fall with pressure was within 12% of the measured one in two of them, but three times too small in YFe₂, and in 29 crystals whose d ln m/d ln V was 1 or more, another meta-GGA found no magnetic order in half, and typically differed by a factor of two in the rest."}, "notes": ["The values leave out spin–orbit coupling.", "The remaining notes are on the crystal's structure and ground state.", "r²SCAN puts the magnetic metals Cr, Fe and Co too low in energy beside many of their compounds, so one that has been made can seem unstable, most of all where that element is among its competing phases.", "r²SCAN can give a metal moments that are too large, or that the real one lacks, and can choose the wrong order."], "caution": "The crystal's structure or ground state is in some doubt; see the notes after the results.", "structure": {"cell": {"a": 2.754, "c": 18.959}, "sites": [["Fe", "2g", 0, 0, 0.0973], ["Fe", "2g", 0, 0, 0.2925], ["Pt", "1c", 0.5, 0.5, 0], ["Pt", "2h", 0.5, 0.5, 0.1947], ["Pt", "2h", 0.5, 0.5, 0.3861], ["Ag", "1b", 0, 0, 0.5]], "relaxed_in": "r²SCAN", "starting_structure": "a calculated one from the Alexandria database"}, "values": {"log_moment_slope_with_log_volume": 0.39, "hydrostatic_bulk_modulus_GPa": 202}, "ground_state": {"method": "r²SCAN", "program": "dft", "energy_above_hull_meV_per_atom": 11, "magnetic_order": "ferromagnetic", "kind_of_order_is_decided_in_this_method": false}, "notes_on_the_results": {"notes": ["With 2% less and more volume (steps of 0.02 in ln V), and the shape and atoms relaxed, in the same magnetic order, the pressure changes by +4.26 and −3.82 GPa, which is a bulk modulus of 202 GPa. Each 1% of volume changes a by 0.33% and c by 0.34%.", "The integral of the spin density's size, which is 1.59 μB per atom, changes by −0.78% when squeezed and by +0.77% when stretched, so d ln m/d ln V is 0.39. The net moment changes by −0.100 and +0.102 μB per formula unit.", "The remaining notes are on the crystal's structure and ground state.", "The magnetic order is undecided, since the lowest states are too close to rank with confidence."]}, "run_times": {"this_property": ["r²SCAN relaxation in a fixed cell, 7 runs (10 atoms, 676 k-points, spin-polarised): from 10 s (1 step) to 37 s (3 steps) on 16 vCPUs, summing to 2.8 min."]}}